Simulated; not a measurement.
{"formula": "Y5Cu2Te2", "space_group": "Cmce", "property": "Bader charges", "method": {"name": "r²SCAN+rVV10, with Bader's analysis of the density", "program": "our DFT code", "known_error": "In our tests on over 100 crystals, our DFT code's and VASP's mean charges of an element differed by 0.01 e in the median, and by about 0.3 e at most, in perchlorates, where our DFT code's match a calculation with all the electrons."}, "notes": ["Sites are numbered by element in the order of the structure's list, and are given only where an element's atoms differ by 0.05 e or more.", "A Bader charge is not an oxidation state: in a salt it's usually smaller, and in an alloy it also counts how the atoms share the space.", "Our own script averages the atoms' charges, and gives any maximum of the density on a bond between two like atoms of a non-metal or metalloid to those atoms.", "Electrons between the atoms, as in an electride, count as an atom's unless the density has a maximum there.", "The values leave out spin–orbit coupling."], "caution": "The crystal's structure or ground state is in some doubt; see the notes after the results.", "values": {"mean_charges_e": {"Y": 1.51, "Cu": -2.19, "Te": -1.59}, "charges_of_unlike_sites_e": {"Y1": 1.39, "Y2": 1.54}, "mean_basin_volumes_Å3": {"Y": 17.9, "Cu": 29.9, "Te": 41.2}}, "structure": {"cell": {"a": 15.316, "b": 7.811, "c": 7.744}, "sites": [["Y", "4a", 0, 0, 0], ["Y", "16g", 0.1214, 0.1615, 0.3402], ["Cu", "8f", 0, 0.1288, 0.6265], ["Te", "8d", 0.206, 0, 0]], "relaxed_in": "r²SCAN+rVV10", "starting_structure": "a calculated one from the Alexandria database"}, "ground_state": {"method": "r²SCAN+rVV10", "program": "our DFT code", "energy_above_hull_meV_per_atom": 28, "magnetic_order": "ferromagnetic", "kind_of_order_is_decided_in_this_method": false}, "notes_on_the_results": {"notes": ["The remaining notes are on the crystal's structure and ground state.", "Another structure of this formula, one built by analogy with a form of Y₅Ni₂Te₂, in space group Pnma, lies 25 meV per atom below the crystal.", "The magnetic order is undecided, since the lowest states are too close to rank with confidence. DFT often gives a metal weak moments that the real one lacks, so this one's may not be real."]}, "run_times": {"this_property": ["Our DFT code, r²SCAN+rVV10 single point with Bader charges (18 atoms, 200 k-points, spin-polarised): 2.9 min on 16 vCPUs (Intel Xeon)."]}}